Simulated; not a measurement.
{"property": "hyperfine couplings of a paramagnetic defect, as ESR and ENDOR would see them", "host": "hafnon, HfSiO₄", "formula": "HfSiO4", "defect": "B on a site of Si next to B on a site of Si", "symbol": "B_Si–B_Si", "charge": -1, "spin_S": "1/2", "method": "Every coupling is calculated by DFT, and not measured, in the plane-wave PAW program VASP 6.6.1 (a patched build), with the tensors as in Szász, Hornos, Marsman and Gali (Phys. Rev. B 88, 075202). Each is under its method's name: the screened hybrid HSE06; DD-PBE0, an unscreened hybrid with a share of 1/ε∞ = 0.269 of exact exchange (with ε∞ from r²SCAN in our DFT code); the meta-GGA r²SCAN; or the GGA PBEsol. With less exact exchange a trapped carrier tends to spread further. The cell has 180 sites, on r²SCAN's lattice from our DFT code, with the Γ point alone, a cutoff of 400 eV and the PAW files B, Hf_sv, O and Si_GW. The starting structure and the spin came from an earlier search over sites, shapes and spins, in r²SCAN and HSE06 in our DFT code. HSE06 relaxed it at that spin, aiming at forces under 0.05 eV/Å. Each method was then made self-consistent at that one structure and spin, from HSE06's orbitals. The contact term includes VASP's perturbative term for the core's polarisation at B and O, which VASP finds with a GGA's potential in every method. It leaves out the frozen core's polarisation at Hf and Si. No quadrupole coupling is given for Hf, as the field gradient there depends too much on the PAW file or on spin–orbit coupling. The calculation is scalar-relativistic, with no spin–orbit coupling, and so has no g shift and no orbital term. It has no vibrations either. Nuclear spins, moments and abundances are from EasySpin's table, after Stone (IAEA INDC(NDS)-0658 and 0650).", "lab_check": "For nuclei other than transition-metal guests' own, the method passed its check against 73 measured couplings of 45 centres: HSE06's median error in a coupling's size was 7%, with 65 within 30%. DD-PBE0's was 7%, r²SCAN's 10% and PBEsol's 19%. HSE06's median error in 16 measured quadrupole couplings' sizes was 8%, and 58 of 71 centres had the point group of their source's model. Signs weren't checked, and many of the measured values were read from abstracts or from others' tables. Another 8 measured centres have no finished calculation.", "known_error": "In tests in HSE06 on a few centres, the largest coupling of the atom with the most spin changed by up to 7% in a cell twice as large (5 centres, in SiC, AlN, Si₃N₄ and HfO₂), by up to 3% with a higher cutoff and finer grids (9 centres), and by under 1% when relaxed further (10). In the first two of those tests, weaker couplings changed by up to 11% and 6%. All of those were at the Γ point. For five more centres in smaller cells of InGaZnO₄, In₂O₃ and ZnO, three of them at a mean-value point, the higher cutoff and finer grids changed none by over 4%. In narrower gaps the spin reaches further, and the errors are larger: for Se⁺ in Si, in PBEsol, 512 sites on a mesh changed the nearest Si's coupling by about 20%, and a weaker one by over a factor of two. Each PAW file was tested on a few small radicals or free ions, against all-electron X2C in PySCF in the same functional, with the coupling's operator by our own code. Each isotope below has VASP's error in a for the worst test with s-like spin, and for the worst with pure p or d spin, whose a comes from polarisation alone, where there was such a test. Those errors are percentages of the all-electron HSE06 value, and a positive one lies on the side away from zero. With p or d spin, much of r²SCAN's and PBEsol's difference from HSE06 in a is this error in the core's treatment, so b and the atoms' spins compare the functionals more fairly. The field gradients weren't tested in that way. Quadrupole couplings of B, Zn, Ga, Ge and In may be somewhat off. Searching 61 defects again, with three times the random moves, found a lower state at 7 of their 183 stable charges (4%).", "definitions": "Couplings are for H = S·A·I, with the state's whole spin S, and include the sign of the isotope's magnetic moment. The isotropic part a is the contact term. The axial part b is half of the dipolar principal value of largest size, so an axial tensor has a + 2b along its axis and a − b across it. At g = 2, 28.0 MHz splits a line by 1 mT. Vzz is the electric field gradient's principal value of largest size, and η is |Vxx − Vyy|/|Vzz|. In the methods other than HSE06, b and Vzz are from the principal values whose axes lie nearest to HSE06's. An atom's spin is the net spin, in electrons, of all the space that is nearer to it than to any other atom, so a vacancy's is shared among its neighbours. The parts by angular momentum are those within its PAW sphere, which misses much of a diffuse orbital and can take in some of a neighbour's. Places are in Å from the defect's middle. They and the axes are in the Cartesian frame of the primitive cell below. A small v is a vacancy.", "notes": ["In the search this charge was never the lowest, at any Fermi level in the gap, so it would be seen only out of equilibrium, as after light or irradiation."], "structure_in_HSE06": {"in_words": "One B lies on a 4-fold site of Si, with 4 O at 1.44 to 1.63 Å. One B lies on a 4-fold site of Si, with 4 O at 1.50 to 1.51 Å. Those two atoms are 3.67 Å apart.", "atoms_as_element_x_y_z_spin": ["B -0.09 -1.65 0.79 -0.01", "B 0.09 1.65 -0.79 0.00", "O 0.02 -0.52 1.68 0.05", "O 0.02 -2.79 1.69 0.04", "O -1.08 -1.65 -0.28 0.02", "O -1.06 1.66 0.18 0.00", "O 0.11 0.49 -1.75 0.03", "O 1.23 1.65 0.19 0.00", "O 0.09 2.78 -1.79 0.00", "O 1.22 -1.63 -0.19 0.85", "Hf 0.08 1.59 2.01 0.00", "Hf 0.08 -1.63 3.59 0.00", "Hf 0.09 1.65 -3.64 0.00"]}, "spin_on_all_atoms_by_element": {"HSE06": {"B": -0.01, "Hf": -0.02, "O": 1.03, "Si": 0.0}, "DD-PBE0": {"B": -0.01, "Hf": -0.02, "O": 1.03, "Si": 0.0}, "r²SCAN": {"B": -0.02, "Hf": -0.02, "O": 1.04, "Si": 0.0}, "PBEsol": {"B": -0.01, "Hf": -0.02, "O": 1.04, "Si": 0.0}}, "isotopes": {"¹¹B": {"I": "3/2", "γ/2π_MHz/T": 13.663, "Q_barn": 0.04059, "natural_abundance_percent": 80.1, "tests_on_radicals": {"with s-like spin": {"all_electron_a_in_HSE06_MHz": 375, "VASP's_error_percent": {"HSE06": 1, "r²SCAN": 2, "PBEsol": 4}}, "with pure p spin": {"all_electron_a_in_HSE06_MHz": -22.0, "VASP's_error_percent": {"HSE06": 99, "r²SCAN": -81, "PBEsol": 5}}, "VASP's_error_in_b_in_HSE06_percent": 2}}, "¹⁷O": {"I": "5/2", "γ/2π_MHz/T": -5.774, "Q_barn": -0.0256, "natural_abundance_percent": 0.038, "tests_on_radicals": {"with s-like spin": {"all_electron_a_in_HSE06_MHz": -275, "VASP's_error_percent": {"HSE06": 3, "r²SCAN": 15, "PBEsol": 6}}, "with pure p spin": {"all_electron_a_in_HSE06_MHz": -58.8, "VASP's_error_percent": {"HSE06": 5, "r²SCAN": 69, "PBEsol": 19}}, "VASP's_error_in_b_in_HSE06_percent": 2}}, "¹⁷⁷Hf": {"I": "7/2", "γ/2π_MHz/T": 1.728, "Q_barn": 3.37, "natural_abundance_percent": 18.6, "tests_on_radicals": {"with pure d spin": "none", "with s-like spin": {"all_electron_a_in_HSE06_MHz": 511, "VASP's_error_percent": {"HSE06": 10, "r²SCAN": 10, "PBEsol": 12}}, "VASP's_error_in_b_in_HSE06_percent": -7}}, "²⁹Si": {"I": "1/2", "γ/2π_MHz/T": -8.465, "natural_abundance_percent": 4.6832, "tests_on_radicals": {"with s-like spin": {"all_electron_a_in_HSE06_MHz": -416, "VASP's_error_percent": {"HSE06": 1, "r²SCAN": -5, "PBEsol": 2}}, "with pure p spin": {"all_electron_a_in_HSE06_MHz": -145, "VASP's_error_percent": {"HSE06": 3, "r²SCAN": -15, "PBEsol": 8}}, "VASP's_error_in_b_in_HSE06_percent": -1}}}, "about_the_shells": "No symmetry was imposed on the runs. The approximate point group has those of the crystal's operations that keep the nearby atoms within 0.07 Å (0.2 Å in a flexible network, if its bonds match), and the main spins and their couplings within 15%, in HSE06 or on a mesh if one was run. Spins and tensors are averaged over it, since the supercell and its k-point often have less symmetry than the defect. Where they split like nuclei by more than that, the group found is too low. A shell is the nuclei of one element that lie about as far from the defect's middle and whose principal values match within about 5% of the largest, by symmetry or by chance. Its values are their mean, and its place, neighbours and axis are those of one of them. Only the defect's own atoms, those with the most spin and the most strongly coupled are given, and none that lies nearly as close to the defect's image in the next cell. The values are for one frozen structure, whose spin can be gathered on fewer atoms than ESR finds. A real centre that hops or tunnels between like distortions shows their average, and one on another of the host's sites may differ.", "approximate_point_group": "C1", "shells": [{"nucleus": "¹¹B", "count": 1, "role": "the defect's own", "place_Å": "-0.09 -1.65 0.79", "from_the_nearest_atom_with_the_most_spin_Å": 1.63, "neighbours": "4 O at 1.44 to 1.63 Å", "spin_on_each_atom": {"HSE06": -0.014, "DD-PBE0": -0.013, "r²SCAN": -0.016, "PBEsol": -0.011}, "spin_in_its_sphere_in_HSE06": {"s": -0.003, "p": -0.011}, "isotropic_a_MHz": {"HSE06": -13.1, "DD-PBE0": -13.1, "r²SCAN": -15.1, "PBEsol": -11.7}, "core's_part_of_a_in_HSE06_MHz": 1.55, "axial_b_MHz": {"HSE06": 2.82, "DD-PBE0": 2.9, "r²SCAN": 2.1, "PBEsol": 1.37}, "principal_values_in_HSE06_MHz": [-16.3, -15.5, -7.42], "axis_of_b_in_HSE06": "0.76 0.01 -0.65", "quadrupole_coupling_eQVzz/h_MHz": {"HSE06": 1.81, "DD-PBE0": 1.84, "r²SCAN": 1.65, "PBEsol": 1.31}, "η_in_HSE06": 0.15}, {"nucleus": "¹¹B", "count": 1, "role": "the defect's own", "place_Å": "0.09 1.65 -0.79", "from_the_nearest_atom_with_the_most_spin_Å": 3.53, "neighbours": "4 O at 1.50 to 1.51 Å", "spin_on_each_atom": {"HSE06": 0.0, "DD-PBE0": 0.0, "r²SCAN": -0.001, "PBEsol": -0.001}, "isotropic_a_MHz": {"HSE06": -0.72, "DD-PBE0": -0.69, "r²SCAN": -1.44, "PBEsol": -2.07}, "core's_part_of_a_in_HSE06_MHz": 0.07, "axial_b_MHz": {"HSE06": 0.54, "DD-PBE0": 0.54, "r²SCAN": 0.49, "PBEsol": 0.39}, "principal_values_in_HSE06_MHz": [-1.4, -1.11, 0.35], "axis_of_b_in_HSE06": "-0.30 0.95 -0.11", "quadrupole_coupling_eQVzz/h_MHz": {"HSE06": -0.2, "DD-PBE0": -0.2, "r²SCAN": -0.2, "PBEsol": -0.16}}, {"nucleus": "¹⁷O", "count": 1, "role": "the one with the most spin in HSE06", "place_Å": "1.22 -1.63 -0.19", "neighbours": "1 B at 1.63 Å and 2 Hf at 2.31 to 2.32 Å", "spin_on_each_atom": {"HSE06": 0.85, "DD-PBE0": 0.864, "r²SCAN": 0.728, "PBEsol": 0.54}, "spin_in_its_sphere_in_HSE06": {"s": 0.013, "p": 0.681}, "isotropic_a_MHz": {"HSE06": -54.4, "DD-PBE0": -56.1, "r²SCAN": -91.9, "PBEsol": -22.6}, "core's_part_of_a_in_HSE06_MHz": 108, "axial_b_MHz": {"HSE06": -127, "DD-PBE0": -129, "r²SCAN": -110, "PBEsol": -79.5}, "principal_values_in_HSE06_MHz": [-309, 72.8, 72.4], "axis_of_b_in_HSE06": "0.02 1.00 0.07", "quadrupole_coupling_eQVzz/h_MHz": {"HSE06": -13.2, "DD-PBE0": -13.6, "r²SCAN": -10.8, "PBEsol": -6.46}, "η_in_HSE06": 0.45}, {"nucleus": "¹⁷O", "count": 1, "place_Å": "0.02 -0.52 1.68", "from_the_nearest_atom_with_the_most_spin_Å": 2.48, "neighbours": "1 B at 1.44 Å and 2 Hf at 2.13 to 2.21 Å", "spin_on_each_atom": {"HSE06": 0.049, "DD-PBE0": 0.044, "r²SCAN": 0.079, "PBEsol": 0.105}, "spin_in_its_sphere_in_HSE06": {"s": 0.001, "p": 0.043}, "isotropic_a_MHz": {"HSE06": -4.61, "DD-PBE0": -4.74, "r²SCAN": -8.57, "PBEsol": -3.74}, "core's_part_of_a_in_HSE06_MHz": 7.13, "axial_b_MHz": {"HSE06": -8.75, "DD-PBE0": -8.1, "r²SCAN": -13.2, "PBEsol": -16.4}, "principal_values_in_HSE06_MHz": [-22.1, 4.22, 4.07], "axis_of_b_in_HSE06": "0.80 -0.10 -0.59", "quadrupole_coupling_eQVzz/h_MHz": {"HSE06": -3.75, "DD-PBE0": -3.8, "r²SCAN": -3.17, "PBEsol": -2.65}, "η_in_HSE06": 0.51}, {"nucleus": "¹⁷O", "count": 1, "place_Å": "0.02 -2.79 1.69", "from_the_nearest_atom_with_the_most_spin_Å": 2.51, "neighbours": "1 B at 1.45 Å and 2 Hf at 2.13 to 2.23 Å", "spin_on_each_atom": {"HSE06": 0.035, "DD-PBE0": 0.032, "r²SCAN": 0.06, "PBEsol": 0.082}, "spin_in_its_sphere_in_HSE06": {"s": 0.001, "p": 0.032}, "isotropic_a_MHz": {"HSE06": -2.94, "DD-PBE0": -3.04, "r²SCAN": -5.87, "PBEsol": -2.41}, "core's_part_of_a_in_HSE06_MHz": 5.22, "axial_b_MHz": {"HSE06": -6.5, "DD-PBE0": -6.0, "r²SCAN": -10.1, "PBEsol": -12.7}, "principal_values_in_HSE06_MHz": [-15.9, 3.69, 3.42], "axis_of_b_in_HSE06": "0.79 0.09 -0.60", "quadrupole_coupling_eQVzz/h_MHz": {"HSE06": -4.03, "DD-PBE0": -4.07, "r²SCAN": -3.52, "PBEsol": -3.07}, "η_in_HSE06": 0.51}, {"nucleus": "¹⁷O", "count": 1, "place_Å": "0.11 0.49 -1.75", "from_the_nearest_atom_with_the_most_spin_Å": 2.86, "neighbours": "1 B at 1.50 Å and 2 Hf at 2.08 to 2.22 Å", "spin_on_each_atom": {"HSE06": 0.026, "DD-PBE0": 0.024, "r²SCAN": 0.044, "PBEsol": 0.067}, "spin_in_its_sphere_in_HSE06": {"s": 0.001, "p": 0.024}, "isotropic_a_MHz": {"HSE06": -4.26, "DD-PBE0": -4.32, "r²SCAN": -6.59, "PBEsol": -3.43}, "core's_part_of_a_in_HSE06_MHz": 3.95, "axial_b_MHz": {"HSE06": -4.94, "DD-PBE0": -4.63, "r²SCAN": -7.69, "PBEsol": -10.6}, "principal_values_in_HSE06_MHz": [-14.1, 0.8, 0.56], "axis_of_b_in_HSE06": "0.65 -0.60 0.46", "quadrupole_coupling_eQVzz/h_MHz": {"HSE06": -3.65, "DD-PBE0": -3.67, "r²SCAN": -3.3, "PBEsol": -3.06}, "η_in_HSE06": 0.75}, {"nucleus": "¹⁷⁷Hf", "count": 1, "place_Å": "0.04 -1.54 -2.19", "from_the_nearest_atom_with_the_most_spin_Å": 2.32, "neighbours": "8 O at 2.08 to 2.37 Å", "spin_on_each_atom": {"HSE06": -0.011, "DD-PBE0": -0.011, "r²SCAN": -0.012, "PBEsol": -0.01}, "spin_in_its_sphere_in_HSE06": {"p": -0.001, "d": -0.01}, "isotropic_a_MHz": {"HSE06": -11.9, "DD-PBE0": -11.9, "r²SCAN": -11.6, "PBEsol": -10.2}, "axial_b_MHz": {"HSE06": -0.53, "DD-PBE0": -0.54, "r²SCAN": -0.52, "PBEsol": -0.37}, "principal_values_in_HSE06_MHz": [-13.0, -11.6, -11.2], "axis_of_b_in_HSE06": "0.62 -0.09 0.78"}, {"nucleus": "²⁹Si", "count": 1, "place_Å": "3.38 -1.64 2.19", "from_the_nearest_atom_with_the_most_spin_Å": 3.21, "neighbours": "4 O at 1.62 to 1.63 Å", "spin_on_each_atom": {"HSE06": 0.0, "DD-PBE0": 0.0, "r²SCAN": -0.001, "PBEsol": -0.001}, "isotropic_a_MHz": {"HSE06": 0.85, "DD-PBE0": 0.81, "r²SCAN": 1.42, "PBEsol": 1.57}, "axial_b_MHz": {"HSE06": -0.36, "DD-PBE0": -0.37, "r²SCAN": -0.32, "PBEsol": -0.24}, "principal_values_in_HSE06_MHz": [1.29, 1.15, 0.12], "axis_of_b_in_HSE06": "0.66 -0.01 0.75"}], "agreement_between_methods": {"about": "Each is against HSE06. The overlap is 1 − Σ|s − s′|/Σ(|s| + |s′|) over all atoms, and is 1 where their spins are the same. The counts and the mean are over the shells above that have a principal value of 5 MHz or more in HSE06, and the mean is of the changes' sizes, in the principal value whose axis lies nearest to that of HSE06's largest. DD-PBE0 has nearly HSE06's share of exact exchange in this host, so their agreement is little test.", "DD-PBE0": {"overlap_of_the_atoms'_spins": 0.99, "shells_with_the_same_sign_of_a": "6 of 6", "same_strongest_shell": true, "mean_change_in_the_largest_principal_value_percent": 3}, "r²SCAN": {"overlap_of_the_atoms'_spins": 0.88, "shells_with_the_same_sign_of_a": "6 of 6", "same_strongest_shell": true, "mean_change_in_the_largest_principal_value_percent": 31}, "PBEsol": {"overlap_of_the_atoms'_spins": 0.7, "shells_with_the_same_sign_of_a": "6 of 6", "same_strongest_shell": true, "mean_change_in_the_largest_principal_value_percent": 48}}, "host_crystal": {"space_group": "I4_1/amd", "primitive_cell_Å": ["3.2906 3.2906 2.9854", "-3.2906 -3.2906 2.9854", "3.2906 -3.2906 -2.9854"], "supercell_matrix": [[3, 1, 1], [-1, 0, 2], [-2, -3, -2]], "nearest_image_Å": 13.7}, "run_times": ["a rough start in PBEsol or PBEsol+U, an HSE06 relaxation, and the couplings in HSE06 and then in the three other methods, in VASP (180 atoms): 22,911 s on 16 vCPUs (AMD EPYC)."]}